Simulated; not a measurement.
{"material": "amorphous Si₈₆Sr₁₄ oxynitride with 71% N", "family": "silicate glasses and oxynitrides", "design": {"base": "Si", "second": "Sr", "second_percent": 14, "third": null, "third_percent": 0, "fourth": null, "fourth_percent": 0, "nitrogen": 71}, "nominal_atomic_percent": {"N": 41.08, "O": 16.78, "Si": 36.25, "Sr": 5.9}, "method": "The learned potential PET-MAD-S 1.6 cooled 6 melts of about 102 atoms (starting temperature 3800 to 4300 K) at 85 to 94 K/ps, with its pressure corrected to DFT's, to 45% of their starting temperature, and then to 300 K in a few ps. r²SCAN+rVV10 then relaxed each glass's atoms and volume at 0 K. Springs kept the hot anions from pairing. So fast a quench leaves more disorder than a real glass has, and the composition may really crystallise or unmix. VASP then calculated the cells in r²SCAN+rVV10 at one k-point, without spin. A cell counts as relaxed if no force is over 0.15 eV/Å. A learned potential proposes how the ions follow a strain or a field, and directions in which it slides are pinned. That can leave one cell's modulus a fifth too high. The moduli are Voigt's averages, an upper bound. Neighbours are counted within 1.32 times the cation's usual distance to its three nearest anions, and their means are over the cations. The mean bond length averages each kind of bond's median. The formation energy is from the elements' crystals and molecules, whose runs had their own cutoff and k-meshes, with no correction. The electrons' responses are plain r²SCAN's. The spectrum is of independent electrons on a finer mesh, with the empty bands raised by HSE06's shift. Tauc's line is fitted where α is 30,000 to 200,000 per cm, and no gap is given where it ends well below the cells' lowest transitions. The index is at 633 nm, from ε∞ in a finite field, with that spectrum's dispersion.", "check_against_measurements": {"summary": "Against measurements on dense films and bulk glasses of oxides and oxynitrides, this method's mean error, and its root-mean-square error in a change, were: density 1% low and 5% (45 cases); Young's modulus 18% low and 21% (29 cases); index 1% high and 3% (34 cases); dielectric constant κ 3% low and 37% (76 cases); Tauc gap 13% low and 23% (31 cases, and 1 with no value). Over amorphous materials of all sorts, they were 1% high and 2% for 50 bond lengths, and 1% high and 13% for 53 coordination numbers. No formation energy or thermal conductivity was compared.", "properties": {"density": {"bar": "met", "least_change_taken_as_resolved": "12%"}, "Young's modulus": {"bar": "missed, with an error in a change of 21% (23% among films), against a bar of 11% and 64% for predicting no change", "least_change_taken_as_resolved": "26%"}, "refractive index": {"bar": "missed, with an error in a change of 4.1% among films, against a bar of 3.5% and 19% for predicting no change", "least_change_taken_as_resolved": "7%"}, "dielectric constant κ": {"bar": "missed, with an error in a change of 37% (45% among films), against a bar of 15% and 90% for predicting no change", "least_change_taken_as_resolved": "45%"}, "Tauc gap": {"bar": "missed, with an error in a change of 23%, against a bar of 9% and 39% for predicting no change", "least_change_taken_as_resolved": "26%"}, "mean bond length": {"bar": "missed, with an error in a change of 2.7% among films, against a bar of 2% and 22% for predicting no change", "least_change_taken_as_resolved": "4%"}, "mean coordination number": {"bar": "missed, with an error in a change of 13% (15% among films), against a bar of 10% and 69% for predicting no change", "least_change_taken_as_resolved": "17%"}}}, "density_g_per_cm3": {"mean": 3.139, "standard_error": 0.029, "cells": 6}, "youngs_modulus_gpa": {"mean": 157.097, "standard_error": 7.812, "cells": 6}, "refractive_index": {"mean": 1.892, "standard_error": 0.006, "cells": 4}, "static_dielectric_constant": {"mean": 9.188, "standard_error": 0.428, "cells": 4}, "tauc_gap_ev": {"mean": 4.748, "standard_error": 0.048, "cells": 4}, "mean_coordination": {"mean": 4.36, "standard_error": 0.021, "cells": 6}, "mean_bond_length_angstrom": {"mean": 1.918, "standard_error": 0.009, "cells": 6}, "formation_energy_ev_per_atom": {"mean": -1.633, "standard_error": 0.01, "cells": 6}, "reuss_lower_bound_on_youngs_modulus_gpa": 151.559, "neighbours": {"N": {"Si": {"number": 2.698, "median_distance_angstrom": 1.73}, "Sr": {"number": 0.643, "median_distance_angstrom": 2.674}}, "O": {"Si": {"number": 1.99, "median_distance_angstrom": 1.656}, "Sr": {"number": 0.784, "median_distance_angstrom": 2.655}}, "Si": {"N": {"number": 3.063, "median_distance_angstrom": 1.73}, "O": {"number": 0.914, "median_distance_angstrom": 1.656}}, "Sr": {"N": {"number": 4.5, "median_distance_angstrom": 2.674}, "O": {"number": 2.222, "median_distance_angstrom": 2.655}}}, "spectrum": {"note": "Near and below the gap it includes the defect states that so fast a quench leaves.", "photon_energy_ev": [3.7, 4.2, 4.7, 5.2, 5.7, 6.2, 6.7, 7.2, 7.7], "epsilon_2": [0.003, 0.009, 0.041, 0.182, 0.391, 0.84, 1.395, 1.948, 2.396]}, "notes_on_the_results": {"remarks": ["HSE06's highest filled and lowest empty levels at Γ, which may be a defect's, lie 4.23, 4.40, 4.37, 3.54 eV apart in the cells. It puts the six levels on each side of the gap 0.92 eV further apart, on average, than r²SCAN does.", "Tauc's line is fitted to the cells' mean r²SCAN spectrum of independent electrons, raised by that much, where α is 30,000 to 200,000 cm⁻¹. α first reaches 10,000 cm⁻¹ at 4.85 eV and 100,000 cm⁻¹ at 6.05 eV.", "The cells' own indices are 1.906, 1.878, 1.887, 1.897, and those cells' mean density is 3.169 g/cm³."]}, "run_times": ["melt and quench on the learned potential PET-MAD-S 1.6 (with VASP's single points, to correct its pressure), 6 runs (102 atoms): 3,586 to 8,202 s each on 4 vCPUs (AMD EPYC, Intel Xeon).", "r²SCAN+rVV10 relaxation in VASP, 6 runs (102 atoms): 415 to 620 s each on 16 vCPUs (AMD EPYC).", "r²SCAN response to a field in VASP, 4 runs (102 atoms): 1,119 to 3,056 s each on 16 vCPUs (AMD EPYC).", "r²SCAN+rVV10 force constants in VASP, 4 runs (102 atoms): 362 to 670 s each on 16 vCPUs (AMD EPYC, Intel Xeon).", "r²SCAN+rVV10 elastic constants in VASP, 6 runs (102 atoms): 590 to 950 s each on 16 vCPUs (AMD EPYC, Intel Xeon).", "HSE06 levels in VASP, 4 runs (102 atoms): 102 to 177 s each on 16 vCPUs (AMD EPYC, Intel Xeon).", "r²SCAN optical spectrum in VASP, 4 runs (102 atoms): 405 to 576 s each on 16 vCPUs (AMD EPYC, Intel Xeon)."]}